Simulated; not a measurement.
{"formula": "BaGa(BO3)F2", "space_group": "P6_3/m", "property": "point defect", "of": {"defect": "B vacancy"}, "method": {"name": "HSE06 supercell at one k-point, with the atoms held where r²SCAN left them after a search in PBEsol, and corrected for its size", "program": "VASP 6.6.1, with our DFT code for the band gap and the permittivities, and pydefect 0.10.1 for the correction", "known_error": "This sort of defect wasn't checked systematically, but donors' levels deeper than 0.1 eV were 0.3 eV from measured ones on average, and anion vacancies' 0.5 eV."}, "notes": ["Charges from +3 to −3 were calculated, in a supercell of 64 atoms whose images lie 9.6 Å apart. There, at one mean-value k-point, away from Γ, VASP relaxed 36 defect structures with PBEsol, and then, with r²SCAN, the best at each charge that the defect held. A relaxation stops, often at its first step in the second functional, once it is predicted to gain under 4 meV more in the first or 8 meV in the second, and that gain is counted. One that runs out of steps may have up to 50 meV left. The size correction (after Kumagai and Oba) uses a static permittivity of 9.4 to 10.1 by axis.", "At a charge of −1 or above, the vacancy's holes can bond the anions around it in many ways. So further starting structures brought those anions together, or moved one towards the empty site. The most promising new structures, if any, were also relaxed in r²SCAN, and count where it finds them clearly lower. A still lower one isn't ruled out.", "Only the nearest neighbours are listed, so longer bonds may be left out.", "The remaining notes are on the crystal's structure and ground state.", "The gap in r²SCAN is typically 20 to 30% too narrow, by our tests."], "caution": "Some of these results are doubtful; see the notes after them.", "values": {"host_band_gap_eV": 7.21, "stable_charges": [2, 1, -1, -3], "transition_levels": [{"charges": "+2/+1", "above_valence_band_eV": 1.78, "below_conduction_band_eV": 5.43}, {"charges": "+1/-1", "above_valence_band_eV": 3.08, "below_conduction_band_eV": 4.13}, {"charges": "-1/-3", "above_valence_band_eV": 4.27, "below_conduction_band_eV": 2.94}]}, "structure": {"cell": {"a": 4.894, "c": 9.579}, "sites": [["Ba", "2b", 0, 0, 0], ["Ga", "2c", "1/3", "2/3", 0.25], ["B", "2d", "2/3", "1/3", 0.25], ["O", "6h", 0.3753, 0.0652, 0.25], ["F", "4f", "1/3", "2/3", 0.0457]], "relaxed_in": "r²SCAN", "starting_structure": "a measured one from the Crystallography Open Database"}, "ground_state": {"method": "r²SCAN", "program": "our DFT code", "energy_above_hull_meV_per_atom": 0, "magnetic_order": "none"}, "notes_on_the_results": {"notes": ["VASP then ran HSE06 on seven of the defect's structures and on the perfect cell, with the atoms held. Those are the states that were stable in r²SCAN or might become so, and the hybrid hasn't tested any other charge. The valence-band top is the perfect cell's highest level, moved by r²SCAN's step from its k-point to the true top, and the gap of 7.2 eV is HSE06's by our DFT code.", "As the Fermi level rises through the gap, the defect's charge goes from +2 to +1, then −1, then −3. (+2/+1) lies 1.78 eV above the valence-band top and 5.43 eV below the conduction-band bottom. (+1/−1) lies 3.08 eV above the valence-band top and 4.13 eV below the conduction-band bottom. It takes more than one electron at once (negative U), and there the charge 0 lies 0.36 eV higher. (−1/−3) lies 4.27 eV above the valence-band top and 2.94 eV below the conduction-band bottom. It takes more than one electron at once (negative U), and there the charge −2 lies 0.40 eV higher.", "Counting from the valence-band top, the study from r²SCAN's energies, in the same gap, has (+2/+1) at 1.76 eV; (+1/−1) at 2.96 eV; (−1/−3) at 4.12 eV.", "At a charge of −3, its 3 nearest O (at first 1.37 Å away) move about 0.25 Å outwards. At a charge of −1, one Ga atom nearby moves 1.1 Å towards the site, and then has 3 O at 1.84 to 1.92 Å and 2 F at 1.91 Å, and two O have formed a bond of 1.49 Å. At a charge of +1, one O atom nearby moves 1.2 Å, into the empty site, and then has 2 O at 1.43 to 1.47 Å. At a charge of +2, with one unpaired electron and 97% of the atoms' spin on three O, one O atom nearby moves 1.3 Å, into the empty site, and then has 2 O at 1.31 to 1.38 Å.", "At a charge of +3, HSE06 leaves a force of 2.0 eV/Å, net of any in the perfect cell, on an atom of a localised state that misses being stable by 0.36 eV, so that state might gain up to some tenths of an eV by relaxing.", "HSE06 often makes so wide a gap too narrow, by a few tenths of an eV or, in the widest, by over 2 eV, so levels may lie further from one edge or both than is given, and one just inside the true gap may be missed."]}, "run_times": {"this_property": ["Our DFT code, r²SCAN single point (16 atoms, 75 k-points): 12 s on 4 vCPUs (AMD EPYC).", "Our DFT code, HSE06 single point with band energies (16 atoms, 32 k-points, bands at 1 k-point): 29 s on 16 vCPUs (AMD EPYC).", "Our DFT code, r²SCAN single point with band energies (16 atoms, 108 k-points, bands at 4 k-points): 19 s on 4 vCPUs (Intel Xeon).", "Our DFT code, r²SCAN DFPT Γ-point phonons, permittivity and Born charges with their ground state (16 atoms, 75 k-points, further k-points of its own for the field's response): 20 s on 16 vCPUs (AMD EPYC).", "pydefect, finite-size charge corrections, 43 runs: 2 to 3 s each on 4 vCPUs, summing to 1.7 min.", "Its runs, timed or not, include those on the perfect crystal, and the semilocal search for the defect's structures."]}}